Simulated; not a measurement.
{"guest": "Sb", "face": "NiSi(010)", "about": "Sb in place of Si, from the face inwards. That bears on whether it gathers at the face of a growing film of NiSi, or is buried in it. The face was cut from the crystal with a = 5.16, b = 3.36, c = 5.60 Å, with Ni and Si outermost.", "method": "Plane-wave PAW DFT in VASP 6.6.1, with its usual datasets at 450 eV. rev-vdW-DF2 made the structures, from the proposals of the learned potential PET-MAD. RPBE, BEEF-vdW and r²SCAN+rVV10 are single points on those, with all lengths scaled to each one's own lattice. The face is an ideal one, in a small cell with no other defect, and energies are electronic unless they say otherwise. The slab is Ni28Si28, 10.0 Å thick with its lowest 16 atoms held, in a cell of 0.58 nm² by 23.6 Å. Its k-mesh is 3×3 for structures and 5×5 for energies, which are extrapolated from a Gaussian smearing of 0.2 eV, and have a dipole correction. The slab's runs have no spin, and each state was tested for a magnet from one start in rev-vdW-DF2. Against rev-vdW-DF2's, lengths are +1.0% in RPBE, +0.5% in BEEF-vdW, -0.8% in r²SCAN+rVV10. The guest is counted from SbH3 less 3/2 H2, in the gas, and the atom that it replaces from solid Si, which needn't be in equilibrium with this compound.", "search": "One Si atom was replaced in each of 4 of its planes. At each site, PET-MAD relaxed 32 starts up to 1.5 Å off the site, and DFT the lowest one or two that stayed within 2.4 Å of it and left the other atoms on theirs. Any structure in which whole planes of the film had slid was set aside, even if lower, since these values are for the unfaulted film. The guest may be lower between the atoms, on top of the face, or where a neighbour has filled the site, none of which is sought here, and nor is any barrier.", "known_errors": ["Our check against measurements, mostly quoted ones, had only lone atoms in pure metals, with no halogen and only two on a lattice site. It added the interstitials' zero-point energies. For the deepest H's energy against the enthalpy of solution in the bulk, in 14 cases (H), rev-vdW-DF2 was off by a mean 0.11 eV (24% of their mean size), and by 21% in the changes between them, which met our mark. The first figure is 42% in RPBE, 52% in BEEF-vdW and 23% in r²SCAN+rVV10. For the face's state against the deepest, beside the enthalpy of segregation, in 15 cases (C, S, Si and H), rev-vdW-DF2 was off by a mean 0.29 eV (23% of their mean size), and by 56% in the changes between them, which missed our mark. The first figure is 25% in RPBE, 25% in BEEF-vdW and 30% in r²SCAN+rVV10. Those on a lattice site were off by 0.70 eV (50%) and 0.75 eV (79%), against measurements that we had marked beforehand as weak.", "In random samples, the differences between a case's states and tops moved by a mean 0.01 eV (1% of their mean size) and at most 0.10 eV, in 174 cases, with two more k-points each way in rev-vdW-DF2. Lone atoms' formation energies then moved by a mean 0.01 eV (1% of their mean size) and at most 0.14 eV, in 171 cases. The Bader charges' grid wasn't tested.", "Our DFT code, a second code with its own datasets, differed on the energies between states and tops by a mean 0.02 eV (1% of their mean size) and at most 0.14 eV, in 122 cases, and in r²SCAN+rVV10 by a mean 0.02 eV (1% of their mean size) and at most 0.15 eV, in 122 cases. It didn't repeat the formation energies.", "On lattice sites, a larger slab moved those differences in rev-vdW-DF2 by a mean 0.11 eV (13% of their mean size) and at most 0.53 eV, in 18 cases, and the formation energies by a mean 0.09 eV (5% of their mean size) and at most 0.59 eV, in 20 cases.", "Between the atoms, a larger slab moved those differences in rev-vdW-DF2 by a mean 0.08 eV (4% of their mean size) and at most 0.37 eV, in 9 cases, and the formation energies by a mean 0.05 eV (4% of their mean size) and at most 0.20 eV, in 9 cases.", "With three times the starts, on the same potential, 1 of 119 states and 1 of 15 tops were new or over 0.05 eV lower."], "sites": [{"site_under_the_outermost_atoms_Å": 0.0, "the_guest_lies": "in the site", "formation_energy_eV": {"rev-vdW-DF2": -2.06, "RPBE": -1.59, "BEEF-vdW": -1.99, "r²SCAN+rVV10": -2.06, "range": "0.47 eV, 24% of their mean size", "signs": "agree"}, "energy_over_that_at_5.0_Å_eV": {"rev-vdW-DF2": -2.13, "RPBE": -2.14, "BEEF-vdW": -2.2, "r²SCAN+rVV10": -2.3, "range": "0.17 eV, 8% of their mean size", "signs": "agree"}, "in_rev-vdW-DF2": {"move_off_the_site_Å": 0.62, "height_over_the_clean_face's_outermost_atoms_Å": 0.57, "nearest_neighbours_Å": {"Ni": [2.55, 2.61, 2.66, 2.76], "Si": [3.06]}, "bader_charge_e": 0.18, "largest_move_of_a_film_atom_Å": 0.06, "it_and_its_neighbours_Å": "Sb 0.00 0.00 0.57; Ni -2.46 -0.10 -0.09; Ni -1.17 2.23 -0.11; Ni 1.47 -0.02 -1.64; Ni -0.77 -1.47 -1.63; Si 0.45 2.07 -1.63"}}, {"site_under_the_outermost_atoms_Å": 1.6, "the_guest_lies": "in the site", "formation_energy_eV": {"rev-vdW-DF2": -0.04, "RPBE": 0.44, "BEEF-vdW": 0.06, "r²SCAN+rVV10": 0.15, "range": "0.48 eV, 278% of their mean size", "signs": "differ"}, "energy_over_that_at_5.0_Å_eV": {"rev-vdW-DF2": -0.11, "RPBE": -0.11, "BEEF-vdW": -0.14, "r²SCAN+rVV10": -0.1, "range": "0.04 eV, 35% of their mean size", "signs": "agree"}, "in_rev-vdW-DF2": {"move_off_the_site_Å": 0.21, "height_over_the_clean_face's_outermost_atoms_Å": -1.45, "nearest_neighbours_Å": {"Ni": [2.43, 2.45, 2.45, 2.52, 2.52, 2.56], "Si": [2.81, 2.9]}, "bader_charge_e": 0.42, "largest_move_of_a_film_atom_Å": 0.35, "it_and_its_neighbours_Å": "Sb 0.00 0.00 -1.45; Ni 0.18 -1.78 0.19; Ni 1.61 0.85 0.18; Ni -0.09 2.45 -1.55; Ni 0.17 -1.60 -3.38; Ni -2.37 0.85 -1.56; Ni 1.47 0.83 -3.37; Si -2.14 -0.76 0.21; Si -2.11 -0.72 -3.30"}}, {"site_under_the_outermost_atoms_Å": 3.3, "the_guest_lies": "in the site", "formation_energy_eV": {"rev-vdW-DF2": -0.03, "RPBE": 0.46, "BEEF-vdW": 0.11, "r²SCAN+rVV10": 0.16, "range": "0.49 eV, 258% of their mean size", "signs": "too near zero to tell"}, "energy_over_that_at_5.0_Å_eV": {"rev-vdW-DF2": -0.09, "RPBE": -0.09, "BEEF-vdW": -0.1, "r²SCAN+rVV10": -0.09, "range": "0.01 eV, of values near zero", "signs": "agree"}, "in_rev-vdW-DF2": {"move_off_the_site_Å": 0.12, "height_over_the_clean_face's_outermost_atoms_Å": -3.21, "nearest_neighbours_Å": {"Ni": [2.43, 2.46, 2.47, 2.51, 2.52, 2.52], "Si": [2.84, 2.85]}, "bader_charge_e": 0.41, "largest_move_of_a_film_atom_Å": 0.27, "it_and_its_neighbours_Å": "Sb 0.00 0.00 -3.21; Ni -2.43 -0.14 -3.28; Ni 1.64 -0.05 -1.38; Ni 1.65 -0.05 -5.06; Ni -0.67 -1.61 -1.39; Ni -0.69 -1.57 -5.05; Ni -1.06 2.29 -3.27; Si 0.56 2.15 -4.97; Si 0.56 2.20 -1.49"}}, {"site_under_the_outermost_atoms_Å": 5.0, "the_guest_lies": "in the site", "formation_energy_eV": {"rev-vdW-DF2": 0.07, "RPBE": 0.55, "BEEF-vdW": 0.21, "r²SCAN+rVV10": 0.25, "range": "0.48 eV, 178% of their mean size", "signs": "agree"}, "in_rev-vdW-DF2": {"move_off_the_site_Å": 0.12, "height_over_the_clean_face's_outermost_atoms_Å": -4.89, "nearest_neighbours_Å": {"Ni": [2.43, 2.45, 2.45, 2.5, 2.5, 2.5], "Si": [2.82, 2.83]}, "bader_charge_e": 0.41, "largest_move_of_a_film_atom_Å": 0.26, "it_and_its_neighbours_Å": "Sb 0.00 0.00 -4.89; Ni -0.04 2.43 -4.92; Ni 0.22 -1.64 -6.70; Ni 0.22 -1.65 -3.08; Ni 1.52 0.83 -6.68; Ni 1.54 0.83 -3.09; Ni -2.34 0.87 -4.91; Si -2.11 -0.73 -3.15; Si -2.09 -0.73 -6.66"}}], "doubts": ["Some of these results are doubtful; see the notes after them."], "notes_on_the_results": {"doubts": ["The state at 1.6 Å isn't the lowest that was found. A structure with one of the film's atoms moved by over 1.5 Å lies 0.78 eV lower, in rev-vdW-DF2 on the structures' mesh, and such structures weren't sought for themselves."]}, "run_times": ["rev-vdW-DF2 single points on a crystal at several volumes in VASP, 2 runs (2 to 8 atoms): 395 to 1,259 s each on 16 vCPUs (AMD EPYC).", "RPBE single points on a crystal at several volumes in VASP, 2 runs (2 to 8 atoms): 23 to 200 s each on 16 vCPUs (AMD EPYC).", "BEEF-vdW single points on a crystal at several volumes in VASP, 2 runs (2 to 8 atoms): 395 to 592 s each on 16 vCPUs (AMD EPYC).", "r²SCAN+rVV10 single points on a crystal at several volumes in VASP, 2 runs (2 to 8 atoms): 367 to 719 s each on 16 vCPUs (AMD EPYC).", "a search with the learned potential PET-MAD, 5 runs (56 atoms): 42 to 58 s each on 16 vCPUs (AMD EPYC, Intel Xeon).", "rev-vdW-DF2 relaxation of a slab in VASP, with the learned potential PET-MAD choosing the steps, 7 runs (56 atoms): 355 to 699 s each on 16 vCPUs (AMD EPYC, Intel Xeon).", "rev-vdW-DF2 single point on a slab in VASP, with Bader's charges by critic2, 5 runs (56 atoms): 396 to 603 s each on 16 vCPUs (AMD EPYC, Intel Xeon).", "RPBE, BEEF-vdW and r²SCAN+rVV10 single points on a slab in VASP, 5 runs (56 atoms): 1,824 to 2,564 s each on 16 vCPUs (AMD EPYC, Intel Xeon).", "rev-vdW-DF2 test for spin in VASP, 5 runs (56 atoms): 1,442 to 6,069 s each on 16 vCPUs (AMD EPYC, Intel Xeon).", "rev-vdW-DF2 relaxation of a molecule, and its single points in four functionals, in VASP, 2 runs (2 to 4 atoms): 132 to 213 s each on 16 vCPUs (AMD EPYC)."]}